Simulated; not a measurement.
{"formula": "Y2C", "space_group": "R-3m", "property": "formation and cohesive energy", "units": {"formation energy": "eV per atom", "cohesive energy": "eV per atom"}, "notes": ["The measured volume is a single paper's, mostly at room temperature, and other papers' can differ from it by 1 or 2%.", "These energies are for 0 K, without zero-point motion, and without spin–orbit coupling unless their method names it.", "The starting structure is a measured one from the Crystallography Open Database, with 3 atoms in the primitive cell.", "Each ground state has the lowest of a few collinear magnetic orders, which needn't be the real crystal's.", "A method without structure_from relaxed the crystal itself. Its time sums all of its runs on this crystal, with any search of magnetic orders. A method with structure_from starts from that ground state, whose runs its time leaves out, and so does one with relaxed_again_from, which then relaxes the crystal by its own method. Runs on elements and free atoms, which many crystals share, are mostly left out too. Machines differ, so like runs' times can differ severalfold. K-points are counted before symmetry."], "calculated": {"learned potentials": [{"method": "MACE-MPA-0 (a learned potential that was trained on PBE), at its own relaxed structure and not DFT's", "program": "UPET 0.3.1; MACE 0.3.16; ASE 3.30", "values": {"formation energy": -0.286}, "vCPU_hours": 0.2, "longest_run": "The learned potentials MACE-MPA-0, PET-MAD, PET-OMat and PET-OMATPES, relaxation in each (4 atoms): 24 s on 4 vCPUs (AMD EPYC)", "time_is_shared_with": ["PET-OMATPES", "PET-OMat"]}, {"method": "PET-OMat (a learned potential that was trained on PBE), at its own relaxed structure and not DFT's", "program": "UPET 0.3.1; MACE 0.3.16; ASE 3.30", "values": {"formation energy": -0.312}, "vCPU_hours": 0.2, "longest_run": "The learned potentials MACE-MPA-0, PET-MAD, PET-OMat and PET-OMATPES, relaxation in each (4 atoms): 24 s on 4 vCPUs (AMD EPYC)", "time_is_shared_with": ["PET-OMATPES", "MACE-MPA-0"]}, {"method": "PET-OMATPES (a learned potential that was trained on r²SCAN), at its own relaxed structure and not DFT's", "program": "UPET 0.3.1; MACE 0.3.16; ASE 3.30", "values": {"formation energy": -0.427}, "vCPU_hours": 0.2, "longest_run": "The learned potentials MACE-MPA-0, PET-MAD, PET-OMat and PET-OMATPES, relaxation in each (4 atoms): 24 s on 4 vCPUs (AMD EPYC)", "time_is_shared_with": ["PET-OMat", "MACE-MPA-0"]}], "the local density approximation": [{"method": "LDA", "program": "our DFT code", "notes": ["Its PAW files were made for PBE, and in tests two programs' LDA formation energies typically differed by 0.01 eV per atom, and by 0.02 in oxides."], "values": {"formation energy": -0.329}, "volume_above_measured_percent": -4.7, "magnetic_order": "none", "vCPU_hours": 0.12, "longest_run": "Our DFT code, LDA single point (6 atoms, 250 k-points, spin-polarised, light settings): 8 s on 4 vCPUs (Intel Xeon)"}], "GGAs": [{"method": "BLYP", "program": "our DFT code", "values": {"formation energy": -0.369}, "volume_above_measured_percent": 4.5, "magnetic_order": "ferromagnetic, undecided", "vCPU_hours": 0.15, "longest_run": "Our DFT code, BLYP single point with band energies (3 atoms, 2,916 k-points, bands at 300 k-points, spin-polarised): 28 s on 4 vCPUs (Intel Xeon)"}, {"method": "PBE", "program": "VASP 6.6.1", "values": {"formation energy": -0.313}, "volume_above_measured_percent": 1.4, "magnetic_order": "ferromagnetic, too faint to trust"}, {"method": "PBE", "program": "our DFT code", "values": {"formation energy": -0.313}, "volume_above_measured_percent": 1.5, "magnetic_order": "ferromagnetic, undecided", "vCPU_hours": 0.26, "longest_run": "Our DFT code, PBE single point (6 atoms, 250 k-points, spin-polarised, light settings): 19 s on 4 vCPUs (Intel Xeon)"}, {"method": "PBEsol", "program": "our DFT code", "values": {"formation energy": -0.331}, "volume_above_measured_percent": -1.8, "magnetic_order": "ferromagnetic, undecided", "vCPU_hours": 0.2, "longest_run": "Our DFT code, PBEsol relaxation (3 atoms, 4,000 k-points, spin-polarised, 3 steps): 21 s on 16 vCPUs (Intel Xeon)"}, {"method": "PBEsol", "program": "VASP 6.6.1", "values": {"formation energy": -0.332}, "volume_above_measured_percent": -1.9, "magnetic_order": "ferromagnetic, too faint to trust"}, {"method": "revPBE", "program": "our DFT code", "values": {"formation energy": -0.306}, "volume_above_measured_percent": 3.5, "magnetic_order": "ferromagnetic, undecided", "vCPU_hours": 0.29, "longest_run": "Our DFT code, revPBE relaxation (3 atoms, 4,000 k-points, spin-polarised, 5 steps): 37 s on 4 vCPUs (Intel Xeon)"}, {"method": "RPBE", "program": "our DFT code", "values": {"formation energy": -0.303}, "volume_above_measured_percent": 4.2, "magnetic_order": "ferromagnetic, undecided", "vCPU_hours": 0.32, "longest_run": "Our DFT code, RPBE relaxation (3 atoms, 3,200 k-points, spin-polarised, 5 steps): 69 s on 4 vCPUs (Intel Xeon)"}], "GGAs with dispersion forces": [{"method": "BEEF-vdW", "program": "VASP 6.6.1", "values": {"formation energy": -0.31}, "volume_above_measured_percent": 1.6, "magnetic_order": "ferromagnetic, too faint to trust"}, {"method": "optB86b-vdW", "program": "VASP 6.6.1", "values": {"formation energy": -0.374}, "volume_above_measured_percent": -1.0, "magnetic_order": "ferromagnetic, undecided"}, {"method": "PBE+D3", "program": "our DFT code", "values": {"formation energy": -0.327}, "volume_above_measured_percent": -1.9, "magnetic_order": "ferromagnetic, undecided", "vCPU_hours": 0.17, "longest_run": "Our DFT code, PBE+D3 single point with band energies (3 atoms, 4,000 k-points, bands at 300 k-points, spin-polarised): 12 s on 4 vCPUs (AMD EPYC)"}, {"method": "rev-vdW-DF2", "program": "VASP 6.6.1", "values": {"formation energy": -0.366}, "volume_above_measured_percent": -0.8, "magnetic_order": "ferromagnetic, undecided"}, {"method": "revPBE+D3", "program": "our DFT code", "values": {"formation energy": -0.335}, "volume_above_measured_percent": -2.7, "magnetic_order": "ferromagnetic, undecided", "vCPU_hours": 0.22, "longest_run": "Our DFT code, revPBE+D3 single point (6 atoms, 2,000 k-points, spin-polarised): 34 s on 4 vCPUs (Intel Xeon)"}, {"method": "rVV10", "program": "VASP 6.6.1", "values": {"formation energy": -0.288}, "volume_above_measured_percent": 1.6, "magnetic_order": "ferromagnetic, too faint to trust"}, {"method": "vdW-DF-cx", "program": "VASP 6.6.1", "values": {"formation energy": -0.376}, "volume_above_measured_percent": -1.7, "magnetic_order": "ferromagnetic, undecided"}, {"method": "vdW-DF2", "program": "VASP 6.6.1", "values": {"formation energy": -0.35}, "volume_above_measured_percent": 4.9, "magnetic_order": "ferromagnetic, undecided"}, {"method": "vdW-DF3-opt2", "program": "VASP 6.6.1", "values": {"formation energy": -0.366}, "volume_above_measured_percent": -1.3, "magnetic_order": "ferromagnetic, undecided"}, {"method": "BEEF-vdW, with its ensemble's spread", "program": "VASP 6.6.1", "relaxed_again_from": "r²SCAN+rVV10", "magnetic_order_of_its_ground_state": "ferromagnetic, too faint to trust", "uncertainty_of_the_calculation": {"formation energy": 0.18}, "values": {"formation energy": -0.31}}], "meta-GGAs": [{"method": "LAK", "program": "VASP 6.6.1", "values": {"formation energy": -0.305}, "volume_above_measured_percent": 4.3, "magnetic_order": "ferromagnetic, too faint to trust", "notes_on_the_results": {"notes": ["Its formation energy is from hcp Y (space group P6_3/mmc, ferromagnetic in LAK, unlike the real metal) and graphite (space group P6_3/mmc)."]}}, {"method": "MS2", "program": "VASP 6.6.1", "notes": ["In our tests on magnetic metals, MS2's runs in VASP on one structure settled in states up to 0.17 eV per atom apart."], "values": {"formation energy": -0.355}, "volume_above_measured_percent": 0.8, "magnetic_order": "ferromagnetic, undecided", "notes_on_the_results": {"notes": ["Its formation energy is from hcp Y (space group P6_3/mmc, ferromagnetic in MS2, unlike the real metal) and graphite (space group P6_3/mmc)."]}}, {"method": "revTPSS", "program": "VASP 6.6.1", "notes": ["In our tests this functional took one or more elements, which it isn't run on, to energies that seem too low by over 0.1 eV per atom. A compound could do the same."], "values": {"formation energy": -0.393}, "volume_above_measured_percent": 0.6, "magnetic_order": "ferromagnetic, undecided"}, {"method": "r²SCAN", "program": "our DFT code", "values": {"formation energy": -0.418, "cohesive energy": 5.7}, "volume_above_measured_percent": 2.0, "magnetic_order": "ferromagnetic, too faint to trust", "vCPU_hours": 0.51, "longest_run": "Our DFT code, r²SCAN relaxation (6 atoms, 2,000 k-points, spin-polarised, 4 steps): 76 s on 4 vCPUs (Intel Xeon)", "notes_on_the_results": {"notes": ["Its formation energy is from hcp Y (space group P6_3/mmc, ferromagnetic in r²SCAN, unlike the real metal; the moments lower it by about 40 meV per atom) and graphite (space group P6_3/mmc)."]}}, {"method": "r²SCAN", "program": "VASP 6.6.1", "values": {"formation energy": -0.417, "cohesive energy": 5.71}, "volume_above_measured_percent": 2.1, "magnetic_order": "ferromagnetic, too faint to trust", "notes_on_the_results": {"notes": ["Its formation energy is from hcp Y (space group P6_3/mmc, ferromagnetic in r²SCAN, unlike the real metal; the moments lower it by about 40 meV per atom) and graphite (space group P6_3/mmc)."]}}, {"method": "r²SCAN", "program": "ABINIT 10.8.3", "values": {"formation energy": -0.416}, "volume_above_measured_percent": 2.2, "magnetic_order": "ferromagnetic, too faint to trust", "notes_on_the_results": {"notes": ["Its formation energy is from hcp Y (space group P6_3/mmc, ferromagnetic in r²SCAN, unlike the real metal; the moments lower it by about 40 meV per atom) and graphite (space group P6_3/mmc)."]}}, {"method": "r²SCAN+D3", "program": "our DFT code", "values": {"formation energy": -0.425}, "volume_above_measured_percent": 0.5, "magnetic_order": "ferromagnetic, too faint to trust", "vCPU_hours": 0.47, "longest_run": "Our DFT code, r²SCAN+D3 relaxation (6 atoms, 2,000 k-points, spin-polarised, 4 steps): 78 s on 4 vCPUs (Intel Xeon)", "notes_on_the_results": {"notes": ["Its formation energy is from hcp Y (space group P6_3/mmc, ferromagnetic in r²SCAN+D3, unlike the real metal; the moments lower it by about 40 meV per atom) and graphite (space group P6_3/mmc)."]}}, {"method": "r²SCAN+D4", "program": "our DFT code", "values": {"formation energy": -0.423}, "volume_above_measured_percent": 1.2, "magnetic_order": "ferromagnetic, too faint to trust", "vCPU_hours": 0.47, "longest_run": "Our DFT code, r²SCAN+D4 single point with band energies (3 atoms, 4,000 k-points, bands at 300 k-points, spin-polarised): 67 s on 4 vCPUs (Intel Xeon)", "notes_on_the_results": {"notes": ["Its formation energy is from hcp Y (space group P6_3/mmc, ferromagnetic in r²SCAN+D4, unlike the real metal; the moments lower it by about 40 meV per atom) and graphite (space group P6_3/mmc)."]}}, {"method": "r²SCAN+rVV10", "program": "our DFT code", "values": {"formation energy": -0.428, "cohesive energy": 5.89}, "volume_above_measured_percent": 1.0, "magnetic_order": "ferromagnetic, too faint to trust", "vCPU_hours": 0.43, "longest_run": "Our DFT code, r²SCAN+rVV10 relaxation (3 atoms, 4,000 k-points, spin-polarised, 4 steps): 78 s on 4 vCPUs (Intel Xeon)", "notes_on_the_results": {"notes": ["Its formation energy is from hcp Y (space group P6_3/mmc, ferromagnetic in r²SCAN+rVV10, unlike the real metal; the moments lower it by about 40 meV per atom) and graphite (space group P6_3/mmc)."]}}, {"method": "SCAN", "program": "VASP 6.6.1", "values": {"formation energy": -0.408}, "volume_above_measured_percent": 1.6, "magnetic_order": "ferromagnetic, undecided", "notes_on_the_results": {"notes": ["Its formation energy is from hcp Y (space group P6_3/mmc, ferromagnetic in SCAN, unlike the real metal) and graphite (space group P6_3/mmc)."]}}], "hybrid functionals": [{"method": "B3LYP", "program": "our DFT code", "values": {"formation energy": -0.449}, "volume_above_measured_percent": 3.4, "magnetic_order": "none", "vCPU_hours": 6.8, "longest_run": "Our DFT code, B3LYP relaxation (3 atoms, 432 k-points, spin-polarised, 7 steps): 11 min on 16 vCPUs (AMD EPYC)", "notes_on_the_results": {"notes": ["Its formation energy is from hcp Y (space group P6_3/mmc, antiferromagnetic in the lowest state that our search found in B3LYP, unlike the real metal) and graphite (space group P6_3/mmc)."]}}, {"method": "HSE06", "program": "our DFT code", "values": {"formation energy": -0.37}, "volume_above_measured_percent": 1.5, "magnetic_order": "ferromagnetic, too faint to trust", "vCPU_hours": 2.9, "longest_run": "Our DFT code, HSE06 relaxation (3 atoms, 432 k-points, spin-polarised, 6 steps): 7.2 min on 16 vCPUs (Intel Xeon)", "notes_on_the_results": {"notes": ["Its formation energy is from hcp Y (space group P6_3/mmc, ferromagnetic in the lowest state that our search found in HSE06, unlike the real metal; the moments lower it by about 50 meV per atom) and graphite (space group P6_3/mmc)."]}}, {"method": "HSE06", "program": "VASP 6.6.1", "values": {"formation energy": -0.371}, "volume_above_measured_percent": 1.4, "magnetic_order": "ferromagnetic, too faint to trust", "notes_on_the_results": {"notes": ["Its formation energy is from hcp Y (space group P6_3/mmc, ferromagnetic in the lowest state that our search found in HSE06, unlike the real metal; the moments lower it by about 50 meV per atom) and graphite (space group P6_3/mmc)."]}}, {"method": "HSE06+D3", "program": "our DFT code", "values": {"formation energy": -0.411}, "volume_above_measured_percent": -3.1, "magnetic_order": "ferromagnetic, too faint to trust", "vCPU_hours": 3.0, "longest_run": "Our DFT code, HSE06+D3 relaxation (3 atoms, 432 k-points, spin-polarised, 6 steps): 6.8 min on 16 vCPUs (Intel Xeon)", "notes_on_the_results": {"notes": ["Its formation energy is from hcp Y (space group P6_3/mmc, antiferromagnetic in the lowest state that our search found in HSE06+D3, unlike the real metal) and graphite (space group P6_3/mmc)."]}}, {"method": "HSEsol", "program": "our DFT code", "values": {"formation energy": -0.39}, "volume_above_measured_percent": -0.7, "magnetic_order": "ferromagnetic, too faint to trust", "vCPU_hours": 2.1, "longest_run": "Our DFT code, HSEsol relaxation (3 atoms, 432 k-points, 6 steps): 2.8 min on 16 vCPUs (Intel Xeon)", "notes_on_the_results": {"notes": ["Its formation energy is from hcp Y (space group P6_3/mmc, ferromagnetic in the lowest state that our search found in HSEsol, unlike the real metal) and graphite (space group P6_3/mmc)."]}}, {"method": "PBE0", "program": "our DFT code", "values": {"formation energy": -0.374}, "volume_above_measured_percent": 1.4, "magnetic_order": "none", "vCPU_hours": 2.3, "longest_run": "Our DFT code, PBE0 relaxation (3 atoms, 432 k-points, spin-polarised, 6 steps): 4.8 min on 16 vCPUs (AMD EPYC)", "notes_on_the_results": {"notes": ["Its formation energy is from hcp Y (space group P6_3/mmc, ferromagnetic in the lowest state that our search found in PBE0, unlike the real metal) and graphite (space group P6_3/mmc)."]}}, {"method": "r²SCAN0", "program": "our DFT code", "values": {"formation energy": -0.418}, "volume_above_measured_percent": 1.9, "magnetic_order": "none", "vCPU_hours": 2.1, "longest_run": "Our DFT code, r²SCAN0 relaxation (3 atoms, 432 k-points, spin-polarised, 4 steps): 4.4 min on 16 vCPUs (Intel Xeon)", "notes_on_the_results": {"notes": ["Its formation energy is from hcp Y (space group P6_3/mmc, antiferromagnetic in the lowest state that our search found in r²SCAN0, unlike the real metal) and graphite (space group P6_3/mmc)."]}}, {"method": "r²SCANh", "program": "our DFT code", "values": {"formation energy": -0.418}, "volume_above_measured_percent": 2.1, "magnetic_order": "ferromagnetic, too faint to trust", "vCPU_hours": 1.1, "longest_run": "Our DFT code, r²SCANh relaxation (3 atoms, 432 k-points, spin-polarised, 4 steps): 2.3 min on 16 vCPUs (AMD EPYC)", "notes_on_the_results": {"notes": ["Its formation energy is from hcp Y (space group P6_3/mmc, ferromagnetic in the lowest state that our search found in r²SCANh, unlike the real metal; the moments lower it by about 75 meV per atom) and graphite (space group P6_3/mmc)."]}}], "the RPA": [{"method": "RPA", "program": "VASP 6.6.1", "structure_from": "r²SCAN+rVV10", "magnetic_order_of_its_ground_state": "ferromagnetic, too faint to trust", "uncertainty_of_the_calculation": {"formation energy": 0.03, "cohesive energy": 0.18}, "notes": ["In our two tests on magnetic alloys the RPA was no surer than r²SCAN.", "The RPA's orbitals, r²SCAN's and not PBEsol's, were chosen here partly because they matched measured energies and volumes slightly better, in tests that may have included this crystal."], "values": {"formation energy": -0.45, "cohesive energy": 5.66}}]}, "without_a_value": [{"methods": ["AM05 in VASP"], "why": "Our set-up doesn't run it."}, {"methods": ["optB88-vdW in VASP"], "why": "Our set-up doesn't run it."}, {"methods": ["r²SCAN-L in VASP"], "why": "Our set-up doesn't run it."}, {"methods": ["OFR2 in VASP"], "why": "Our set-up doesn't run it."}, {"methods": ["AFQMC on cohesion"], "why": "Our set-up doesn't run it: As it's set up here, AFQMC walks closed shells at one k-point, so it takes only an insulator without moments, and this crystal isn't one."}, {"methods": ["diffusion Monte Carlo on cohesion"], "why": "Our set-up doesn't run it: As it's set up here, diffusion Monte Carlo takes only an insulator without moments, and this crystal isn't one."}]}